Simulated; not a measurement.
{"formula": "Ba6H8S", "space_group": "R-3", "property": "Bader charges", "method": {"name": "r²SCAN, with Bader's analysis of the density", "program": "our DFT code", "known_error": "In our tests on over 100 crystals, our DFT code's and VASP's mean charges of an element differed by 0.01 e in the median, and by about 0.3 e at most, in perchlorates, where our DFT code's match a calculation with all the electrons."}, "notes": ["A Bader charge is not an oxidation state: in a salt it's usually smaller, and in an alloy it also counts how the atoms share the space.", "Our own script averages the atoms' charges, and gives any maximum of the density on a bond between two like atoms of a non-metal or metalloid to those atoms.", "Electrons between the atoms, as in an electride, count as an atom's unless the density has a maximum there.", "The remaining notes are on the crystal's structure and ground state.", "r²SCAN can give a metal moments that are too large, or that the real one lacks, and can choose the wrong order."], "caution": "The crystal's structure or ground state is in some doubt; see the notes after the results.", "values": {"mean_charges_e": {"Ba": 1.33, "H": -0.8, "S": -1.48}, "mean_basin_volumes_Å3": {"Ba": 31.4, "H": 16.7, "S": 35.6}, "electrons_outside_the_atoms_per_formula_unit": 0.11}, "structure": {"cell": {"a": 7.659, "c": 21.264}, "sites": [["Ba", "18f", 0.0018, 0.3385, 0.2458], ["H", "6c", 0, 0, 0.3341], ["H", "18f", 0.0029, 0.3404, 0.4538], ["S", "3a", 0, 0, 0]], "relaxed_in": "r²SCAN", "starting_structure": "a calculated one from the Alexandria database"}, "ground_state": {"method": "r²SCAN", "program": "our DFT code", "energy_above_hull_meV_per_atom": 38, "magnetic_order": "ferromagnetic", "kind_of_order_is_decided_in_this_method": false}, "notes_on_the_results": {"notes": ["The density has maxima away from the nuclei, whose 0.11 electrons per formula unit belong to no atom.", "The remaining notes are on the crystal's structure and ground state.", "The magnetic order is undecided, since a rougher run with opposed spins, which are slight within the atomic spheres, ended near or below parallel spins and wasn't followed up."]}, "run_times": {"this_property": ["Our DFT code, r²SCAN single point with Bader charges (15 atoms, 320 k-points, spin-polarised): 1.7 min on 16 vCPUs (Intel Xeon)."]}}